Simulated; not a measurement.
{"formula": "Ba2ZnSbP", "space_group": "P2_1/m", "property": "band gap", "method": {"name": "HSE06, without phonons or spin–orbit coupling, but for the values that name the coupling", "program": "dft"}, "notes": ["The change that spin–orbit coupling makes to the gap is from HSE06 made self-consistent with it.", "Coordinates of k are in the reciprocal axes of the conventional cell."], "values": {"band_gap_eV": 0.95, "gap_type": "direct", "valence_top_at": "Γ", "conduction_bottom_at": "Γ", "least_direct_gap_eV": 0.95, "band_gap_with_spin_orbit_eV": 0.92, "least_direct_gap_with_spin_orbit_eV": 0.92}, "structure": {"cell": {"a": 7.73, "b": 4.583, "c": 9.902, "beta": 106.8}, "sites": [["Ba", "2e", 0.1944, 0.25, 0.396], ["Ba", "2e", 0.2333, 0.25, 0.9665], ["Zn", "2e", 0.5196, 0.25, 0.7391], ["Sb", "2e", 0.6732, 0.25, 0.3034], ["P", "2e", 0.8245, 0.25, 0.8259]], "relaxed_in": "r²SCAN+rVV10", "starting_structure": "a calculated one from the Alexandria database"}, "ground_state": {"method": "r²SCAN+rVV10", "program": "dft", "energy_above_hull_meV_per_atom": 8, "band_gap_eV": 0.63, "band_gap_with_spin_orbit_eV": 0.6, "magnetic_order": "none"}, "notes_on_the_results": {"notes": ["The conduction bands are as low at a point near k = (0.3, 0.46, −0.18), to within 0.01 eV."], "on_the_method": {"known_error": "In our tests on 27 semiconductors to which it gave under 1 eV, HSE06 missed the measured gap by 0.2 eV on average."}}, "run_times": {"this_property": ["HSE06 single point with band energies, 2 runs (10 atoms): 8 s (12 k-points, bands at 1 k-point) and 32 s (50 k-points, bands at 6 k-points) on 16 vCPUs (AMD EPYC).", "HSE06+SOC single point with band energies (10 atoms, 12 k-points, bands at 1 k-point): 1.8 min on 16 vCPUs (AMD EPYC).", "Together these used 40 vCPU-minutes."]}}